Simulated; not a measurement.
{"title": "Diffusion of Rh through TiN, by Ti vacancies", "series": ["Guests in TiN, on the Ti site", "Rh in conducting nitrides, on a metal's site"], "method": "Plane-wave PAW DFT in our DFT code, in a neutral periodic cell of the ideal crystal, of fixed size, at 0 K, with no zero-point energy or spin–orbit coupling. The learned potential PET-OMat-S 1.0 proposed starting structures, and gives none of the values. r²SCAN relaxed them with quicker settings: a 2×2×2 k-mesh, a smearing of 0.2 eV, coarser grids, larger cores for a host's late metals, and plane waves that fade out around 390 eV. r²SCAN's energies are single points at those structures, on a 6×6×6 mesh (interpolated from a coarser one) with that cutoff at 510 eV and a search for lower electronic and magnetic states, and are extrapolated from a smearing of 0.1 eV to none. PBEsol, RPBE and optB86b-vdW gave single points on the coarse mesh, with spin only where r²SCAN has moments and with those structures stretched to each one's own lattice, and take r²SCAN's correction for the mesh.", "search": "The potential found 5 forms and tried 32 paths between them. r²SCAN then made 6 relaxations, screened the saddles that could matter by single points, and made 2 climbing-image elastic bands, from bent starts. No saddle's vibrations were calculated. The search allows one vacancy, within 5.4 Å of the guest, and at most one host atom on a wrong site, so it leaves out clusters of vacancies. This is diffusion through the perfect lattice, while in a real film grain boundaries are often much faster.", "definitions": "The migration barrier is the highest saddle of the lowest path found on which the guest can travel without end, over the defect's lowest form. The pair has to travel as a whole, so the vacancy must also get round the guest, or leave it and come back. A binding energy is positive where the two attract. The activation energies are the highest saddle over the lone guest on its site, with and without the cost of making the vacancy, and hold at low temperature while few guests are paired. But where a vacancy costs less than the binding energy, most guests on these sites are paired in equilibrium, so the one with equilibrium vacancies counts from the pair, and equals the migration barrier. Clusters aren't allowed for. A guest that prefers another sort of site has to pay that difference too. A removed host atom goes to a reservoir at either of two limits. Each is where the host meets that pure element (hexagonal close-packed Ti; N₂ gas) or, if that comes first, where the other element's vacancies cost nothing. Each method has its own limits, which are named as in r²SCAN. These are outer bounds, which ignore antisites, the host's other compounds and any that the guest would form. A relaxation volume is by how much the defect would swell a free crystal, and directions are on the conventional cell's three axes.", "known_errors": "Against measurements, the main method's activation energies with equilibrium vacancies, taken at a pure element's chemical potential or midway between the two and not at these records' narrower limits, were 51% off on average (2.25 eV, and at worst 101% too high, for Mo in MoSi₂) for 10 cases in TiC, ZrC, NbC, NiAl, MoSi₂, TiSi₂, CoSi₂ and TiN, and 9 were too high. That misses our mark for the values. The other functionals erred alike. The cell's size and the search's limits explain a part. The rest, which wasn't tested, is probably that real samples are off stoichiometry, and diffuse by clusters of defects or along boundaries. So diffusion in a real film may be many decades faster. The barrier wasn't checked apart from the other terms. In tests, a final mesh 1.6 times as dense moved 9 barriers by 0.01 eV on average (0.4% of their size, and 0.03 eV at most), and 21 vacancies' formation energies by 0.03 eV on average (1.4% of their size, and 0.13 eV at most). Cells of twice the size moved 14 barriers by 0.09 eV on average (3.0% of their size, and 0.39 eV at most), and 12 vacancies' formation energies by 0.07 eV on average (2.3% of their size, and 0.29 eV at most). VASP in our DFT code's place moved 7 barriers by 0.01 eV on average (0.3% of their size, and 0.02 eV at most), and 4 vacancies' formation energies by 0.01 eV on average (0.3% of their size, and 0.02 eV at most). The search can miss a lower path or form. Of 53 routes that a test searched again, twice as hard and with other potentials, 4 ended with a saddle or a resting form over 0.1 eV lower, and 2 with one that much higher, by up to 23% of the barrier. Binding energies are less sure in proportion. The denser mesh moved 7 of them by 0.03 eV on average (9% of their size, and 0.06 eV at most), and the larger cells moved 10 by 0.04 eV (10%, and 0.14 eV at most).", "host": {"name": "TiN", "structure": "rock salt", "space_group": "Fm-3m (225)", "r²SCAN lattice constants, Å": [4.232, 4.232, 4.232], "r²SCAN bulk modulus, GPa": 296, "supercell": "128 sites, at least 11.97 Å from their images", "formation energy, eV per atom": {"r²SCAN": -1.95, "PBEsol": -1.93, "RPBE": -1.52, "optB86b-vdW": -1.94}, "r²SCAN mean Bader charges, e": {"Ti": 1.83, "N": -1.83}, "r²SCAN chemical potentials, in eV from the pure elements'": {"Ti-rich (where N vacancies cost nothing)": {"Ti": -0.89, "N": -3.01}, "N-rich (where Ti vacancies cost nothing)": {"Ti": -3.11, "N": -0.8}}}, "values": {"migration barrier, eV": {"r²SCAN": 2.97, "PBEsol": 3.16, "RPBE": 2.57, "optB86b-vdW": 3.03}, "vacancy's formation energy, eV": {"against pure Ti": {"r²SCAN": 3.11, "PBEsol": 3.63, "RPBE": 2.75, "optB86b-vdW": 3.46}, "Ti-rich (where N vacancies cost nothing)": {"r²SCAN": 2.22, "PBEsol": 2.54, "RPBE": 1.76, "optB86b-vdW": 2.52}, "N-rich (where Ti vacancies cost nothing)": {"r²SCAN": 0.0, "PBEsol": 0.0, "RPBE": 0.0, "optB86b-vdW": 0.0}}, "activation energy with equilibrium vacancies, eV": {"Ti-rich (where N vacancies cost nothing)": {"r²SCAN": 5.01, "PBEsol": 5.2, "RPBE": 4.02, "optB86b-vdW": 5.12}, "N-rich (where Ti vacancies cost nothing)": {"r²SCAN": 2.97, "PBEsol": 3.16, "RPBE": 2.57, "optB86b-vdW": 3.03}}, "binding energy of the lowest pair, eV": {"r²SCAN": 0.18, "PBEsol": 0.5, "RPBE": 0.31, "optB86b-vdW": 0.43}, "activation energy at a fixed concentration of vacancies, eV": {"r²SCAN": 2.79, "PBEsol": 2.66, "RPBE": 2.26, "optB86b-vdW": 2.6}, "the path's highest hop that moves the guest": {"in which": "the guest moves 2.73 Å", "its top over the lowest pair, eV": {"r²SCAN": 1.29, "PBEsol": 1.56, "RPBE": 1.08, "optB86b-vdW": 1.41}}, "directions": "That barrier is for travel in all three dimensions."}, "rates": {"about": "Each is log₁₀ of a rate in s⁻¹, as ν exp(−E/kT) with that functional's energy. ν is 5.8 THz, the frequency in a sine-shaped well of the limiting hop's r²SCAN height, length and mass. That leaves out the entropy and the number of equivalent hops, which can add two or more decades, and an error of 0.1 eV is 0.75 decades at 400 °C.", "one pair's passages over the highest saddle": {"100 °C": {"r²SCAN": -27.4, "PBEsol": -29.9, "RPBE": -21.9, "optB86b-vdW": -28.2}, "400 °C": {"r²SCAN": -9.5, "PBEsol": -10.9, "RPBE": -6.5, "optB86b-vdW": -10.0}, "800 °C": {"r²SCAN": -1.2, "PBEsol": -2.1, "RPBE": 0.7, "optB86b-vdW": -1.5}}}, "the lowest form, in r²SCAN": {"form": "The guest is on a site of Ti, 0.02 Å from its centre. Empty site: Ti (4.2 Å from the guest).", "guest's nearest atoms' distances, Å": {"N": [2.08, 2.14, 2.14, 2.14, 2.14, 2.17]}, "guest's Bader charge, e": 0.9, "guest's Bader volume, Å³": 11.6, "guest's moment, μB": 0.0, "relaxation volume, Å³": -1.7, "atoms around the guest (x y z from it, Å)": "N 2.08 0.00 0.00; N -0.02 0.00 -2.14; N -0.02 -2.14 0.00; N -0.02 2.14 0.00; N -0.02 0.00 2.14; N -2.17 0.00 0.00; Ti -0.02 -2.12 -2.12; Ti -0.02 2.12 -2.12; Ti 2.17 2.07 0.00; Ti -0.02 2.12 2.12; Ti -0.02 -2.12 2.12; Ti 2.17 0.00 2.07; Ti 2.17 0.00 -2.08; Ti 2.17 -2.08 0.00; Ti -2.13 0.00 -2.12; Ti -2.14 -2.12 0.00; Ti -2.14 2.12 0.00; Ti -2.14 0.00 2.12"}, "the highest saddle, in r²SCAN": {"on a hop in which": "an atom of Ti moves 2.86 Å", "that atom's nearest atoms' distances, Å": {"N": [1.84, 1.92, 1.95, 2.25]}, "guest's nearest atoms' distances, Å": {"N": [1.98, 2.03, 2.16, 2.36], "Ti": [2.56]}, "guest's Bader charge, e": 0.26, "guest's Bader volume, Å³": 13.2, "guest's moment, μB": 0.0, "relaxation volume, Å³": 6.5, "atoms around the guest (x y z from it, Å)": "N 0.16 0.37 -1.94; N 0.16 -1.97 0.46; N -2.08 0.34 0.45; N 2.26 0.49 0.49; Ti 0.16 -1.85 -1.77; N 0.23 2.54 0.40; Ti 0.87 1.51 1.94; Ti -1.96 0.32 -1.72; Ti -1.95 -1.78 0.41; N -0.03 0.13 2.76; Ti 2.23 0.33 -1.70; Ti 2.23 -1.72 0.47; Ti 0.14 2.43 -1.72; Ti 0.19 -1.82 2.53; Ti -1.95 2.41 0.46; N -1.96 -1.80 -1.73; Ti -2.01 0.34 2.52; N 2.25 -1.78 -1.69"}, "path": {"about": "Energies here are r²SCAN's with the quicker settings, over form A, which is the lowest with the final ones. These hops can be repeated without end, and each round advances the guest by 1.5 Å along [1 0 1] on average.", "forms": {"A": {"energy, eV": 0.0, "form": "The guest is on a site of Ti, 0.02 Å from its centre. Empty site: Ti (4.2 Å from the guest)."}, "B": {"energy, eV": 0.28, "form": "The guest is on a site of Ti, 0.13 Å from its centre. Empty site: Ti (2.9 Å from the guest)."}}, "hops": [{"from": "B", "to": "B", "in which": "an atom of Ti moves 2.86 Å", "top, eV": 3.0}, {"from": "B", "to": "B", "in which": "the guest moves 2.73 Å", "top, eV": 1.38}]}, "run_times": ["r²SCAN relaxation of the perfect supercell, in our DFT code (128 atoms): 56 s on 16 vCPUs (AMD EPYC).", "r²SCAN single points at the full cutoff, on the fine mesh with a search for lower electronic states, and on the coarse mesh, in our DFT code, 2 runs (127 to 128 atoms): 344 to 407 s each on 32 vCPUs (AMD EPYC).", "single points in PBEsol, RPBE, optB86b-vdW, in our DFT code, 2 runs (127 to 128 atoms): 116 to 128 s each on 8 vCPUs (AMD EPYC).", "relaxations of a reference crystal or molecule in each functional, in our DFT code, 8 runs (1 to 2 atoms): 6 to 13 s each on 8 vCPUs (AMD EPYC).", "a search for forms and paths with the learned potential PET-OMat-S 1.0, which only proposes structures (127 atoms): 340 s on 8 vCPUs (Intel Xeon).", "a stretch of the search for the lowest path, which is many r²SCAN relaxations and elastic bands, in our DFT code (127 atoms): 180 s on one H100.", "r²SCAN single points at the full cutoff, on the fine mesh with a search for lower electronic states, and on the coarse mesh, in our DFT code, 4 runs (127 to 128 atoms): 33 to 40 s each on one H100.", "single points in PBEsol, RPBE, optB86b-vdW, in our DFT code, 2 runs (127 to 128 atoms): 20 to 34 s each on one H100.", "a search for single sites' forms with the learned potential PET-OMat-S 1.0, which only proposes structures, 2 runs (127 to 128 atoms): 114 to 436 s each on 4 vCPUs (AMD EPYC).", "r²SCAN relaxations of one site, in our DFT code, 2 runs (127 to 128 atoms): 64 to 704 s each on 8 vCPUs (AMD EPYC, Intel Xeon 6975P-C)."]}